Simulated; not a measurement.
{"step": "H2* + I* → HI* + H*", "face": "β-Mo₂N(001)", "about": "Part of a network of reactions for the thermal atomic layer deposition of Mo2N on itself. The slab was cut from the crystal at rev-vdW-DF2's lattice (a = 4.244, c = 7.987 Å), and is 10.3 Å thick, with its lowest 67% of atoms held and Mo and N outermost. In rev-vdW-DF2 it had the lowest surface energy of 12 endings with the film's own formula, of 8 low-index faces that aren't polar, each in its smallest cell. In rev-vdW-DF2's tests of this slab with Cl, CO and an adatom, a finer k-mesh than the energies' moved an energy of adsorption by up to 0.03 eV (1.3%), a wider cell (where the site was the same) by 0.01 eV (0.4%), and more held layers by 0.01 eV (0.6%), where the percentages are of those energies' mean size. In rev-vdW-DF2 3.5% of the bulk crystal's phonon modes are imaginary, down to 125i cm⁻¹, so it may distort, though this slab didn't. By that functional's static energies this ending would take up more N wherever the film is stable, so a lone fragment here binds to a face that would probably be partly covered. Vibrations are taken on a rigid slab, so by the reduced mass the stretch of a bond to one of its N, other than H's, can be a quarter or more too low. The film is taken to be this form of the crystal, though it may grow in another, or be amorphous.", "method": "Plane-wave PAW DFT in our DFT code. rev-vdW-DF2 made the structures and vibrations, from starts that learned potentials proposed, and r²SCAN+rVV10, optB88-vdW and RPBE are single points on those structures. optB88-vdW is close kin to rev-vdW-DF2, so their agreement shows little, and RPBE has no dispersion, so it binds large fragments too weakly. A star marks what is adsorbed. Each fragment is alone in its cell on a clean face, where a film that grows is crowded and rough. Energies are electronic, with no zero-point energy unless they say so. The slab is Mo72N36, with its lowest 72 atoms held, in a cell of 1.08 nm² by 25 Å, with a dipole correction. Its k-mesh is 2×2 shifted for structures and 3×3 shifted for energies, which are extrapolated from a Gaussian smearing of 0.2 eV. Each energy had a search for lower electronic states. rev-vdW-DF2's also tested for a magnet, and the other methods have spin only where it found one. Reactants and products are each at their lowest found, and apart, from runs that aren't among those timed here. For a metal complex that any cycle doses, a whole silane, H2, O2, O3 and N2O, that is only among the forms in which it lands from the gas.", "search": "The learned potential PET-MAD began 36 scans and 80 guesses with the bonds half made, and refined the lowest.", "known_errors": ["Against 9 binding energies of H, O and small molecules on Ru, Rh and Ir, derived from measurements, the mean absolute error was 0.33 eV (29% of the mean size) in rev-vdW-DF2, 0.49 (43%) in r²SCAN+rVV10, 0.33 (29%) in optB88-vdW and 0.29 (25%) in RPBE. In rev-vdW-DF2, all of them were too strong. RPBE's error is mostly that of NH₃ and two alkanes, which it binds too weakly or not at all. In rev-vdW-DF2, 7 differences between them of over 0.2 eV (0.61 on average) were 25% off, and 100% had the right sign. So rev-vdW-DF2 missed our pass mark (0.2 eV and 25%, with differences under 50% off and 85% right in sign). Trends between faces are barely tested. No measured case had a halogen, a precursor or a large ligand, or was on Mo or a compound.", "A random 162 steps were searched again on PET-MAD alone, about three times as hard and from another seed. In rev-vdW-DF2 its top was over 0.1 eV lower (about 14% of a typical barrier) in 24, and that much higher in 11. Only 10 of the lower ones were converged saddles that lead to the products, and those were at most 0.5 eV lower.", "As a test of the program alone, VASP made r²SCAN+rVV10 single points on the same structures for 1099 steps of smaller fragments without spin. Its barriers differed from our DFT code's by a mean 0.004 eV (0.6% of their mean size), and by at most 0.03."], "outcome": "Its barrier is unknown, which doesn't show that the step is slow. The search with the potential found no path from these reactants to these products.", "reaction_energy_eV": {"rev-vdW-DF2": 1.98, "r²SCAN+rVV10": 2.21, "optB88-vdW": 2.04, "RPBE": 1.91, "range": "0.30 eV, 15% of their mean size (0.23 eV without RPBE)", "signs": "agree"}, "run_times": ["a search for a fragment's poses with the learned potential PET-MAD (110 atoms): 193 s on 16 vCPUs (Intel Xeon).", "a search for a step's saddles with the learned potential PET-MAD (111 atoms): 1,074 s on 16 vCPUs (AMD EPYC)."]}